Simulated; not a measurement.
{"formula": "Li2ZnW2O8", "space_group": "P-1", "property": "phonon spectrum", "method": {"name": "harmonic phonons by finite displacements in r²SCAN", "program": "The DFT code for the forces and phonopy 4.13 for the interpolation, with our own scripts for the force constants and sums", "known_error": "In our tests of r²SCAN on insulators without moments, the highest optical frequency at Γ, without any longitudinal shift, was typically 1.3% from the measured one (91 crystals) and the entropy at 298 K 1.2% (62), with nine in ten within about 6 and 4%, but one soft polar mode was 30% too low."}, "notes": ["The force constants are from frozen waves at 8 distinct wavevectors, on a superlattice that is at least 9 Å across.", "The LO–TO splitting is from Born charges and ε∞ found by perturbation theory with r²SCAN.", "The optical frequencies at Γ are without the shift of the longitudinal modes.", "On a superlattice under 10 Å across the displacements may be off by 5% or more, since it has few of the long waves on which they rest.", "The sums over the modes are given whether or not the crystal survives to each temperature, and leave out anharmonicity and thermal expansion.", "An instability between the calculated wavevectors could be missed, as could a weak one to a uniform strain.", "The Debye temperature is that of a Debye spectrum with the same mean frequency, and can lie far from the usual one, which rests on the sound waves.", "The dispersion's lines are in the reciprocal axes of the conventional cell, and run from Γ up to the wave that doubles the primitive cell. A point with * is interpolated, which is least sure for the lowest branches, and can make a real mode imaginary. At ζ = 0 the longitudinal modes have their shift for that direction. On a superlattice under 10 Å across, a low mode with * can be off by half or more, as one was in our test of HfVGe.", "Wavevectors q are in the reciprocal axes of the conventional cell.", "The values leave out spin–orbit coupling.", "The remaining notes are on the crystal's structure and ground state.", "In a wide-gap oxide of Ti, V, Nb, Ta, Mo or W, the gap in r²SCAN is typically 0 to 15% below the measured edge of absorption, by our tests."], "values": {"has_imaginary_modes": false, "highest_frequency_cm-1": 964, "optical_frequencies_at_gamma_cm-1": [98, 109, 137, 151, 176, 184, 218, 232, 254, 260, 267, 282, 286, 305, 310, 326, 346, 358, 364, 380, 388, 408, 418, 429, 451, 465, 473, 544, 556, 605, 734, 755, 773, 799, 903, 914], "highest_longitudinal_frequency_at_gamma_cm-1": 964, "frequencies_at_zone_boundary_cm-1": {"q = (0, 1/2, 0)": [63, 78, 96, 104, 124, 140, 147, 172, 181, 212, 217, 248, 255, 290, 295, 306, 316, 322, 356, 356, 362, 365, 377, 383, 405, 411, 440, 445, 473, 480, 557, 591, 632, 727, 737, 802, 858, 922, 926], "q = (0, 1/2, 1/2)": [69, 74, 103, 114, 117, 137, 151, 166, 194, 212, 235, 270, 271, 296, 301, 305, 320, 334, 337, 338, 352, 364, 380, 387, 397, 406, 420, 444, 469, 481, 556, 598, 607, 739, 744, 810, 839, 906, 946], "q = (0, 0, 1/2)": [74, 76, 79, 102, 110, 136, 154, 173, 182, 228, 243, 246, 250, 274, 278, 312, 318, 319, 333, 350, 359, 375, 377, 391, 399, 413, 433, 437, 471, 486, 557, 591, 624, 764, 768, 801, 811, 922, 927], "q = (1/2, 0, 1/2)": [78, 89, 103, 113, 118, 136, 152, 165, 202, 220, 222, 255, 268, 275, 285, 312, 323, 334, 336, 345, 352, 366, 371, 388, 399, 414, 440, 457, 462, 477, 546, 571, 614, 741, 762, 815, 842, 914, 916], "q = (1/2, 1/2, 0)": [79, 86, 102, 103, 114, 141, 143, 177, 195, 216, 233, 255, 262, 264, 291, 300, 314, 320, 324, 337, 341, 368, 368, 383, 400, 419, 440, 455, 482, 489, 553, 617, 657, 728, 775, 784, 821, 910, 912], "q = (1/2, 0, 0)": [83, 85, 90, 122, 128, 147, 159, 180, 192, 200, 222, 235, 268, 274, 295, 306, 318, 319, 337, 341, 356, 359, 367, 379, 408, 427, 439, 448, 458, 480, 549, 604, 615, 723, 759, 827, 878, 904, 914], "q = (1/2, 1/2, 1/2)": [89, 90, 98, 98, 109, 152, 162, 182, 190, 215, 243, 254, 267, 275, 283, 297, 326, 329, 332, 338, 347, 369, 372, 375, 390, 413, 423, 445, 473, 490, 550, 633, 640, 742, 749, 804, 811, 902, 931]}, "dispersion_cm-1": {"(ζ, 0, 0)": {"ζ = 0": [0, 0, 0, 98, 109, 137, 153, 181, 184, 218, 238, 260, 262, 281, 282, 305, 308, 314, 326, 350, 363, 364, 388, 392, 418, 429, 431, 460, 465, 480, 556, 605, 624, 734, 755, 773, 891, 913, 914], "ζ = 1/4*": [47, 60, 90, 108, 113, 142, 156, 174, 195, 207, 229, 238, 268, 277, 293, 305, 316, 320, 332, 339, 348, 364, 383, 398, 404, 427, 433, 455, 467, 477, 553, 603, 620, 726, 757, 801, 885, 905, 920], "ζ = 1/2": [83, 85, 90, 122, 128, 147, 159, 180, 192, 200, 222, 235, 268, 274, 295, 306, 318, 319, 337, 341, 356, 359, 367, 379, 408, 427, 439, 448, 458, 480, 549, 604, 615, 723, 759, 827, 878, 904, 914]}, "(0, ζ, 0)": {"ζ = 0": [0, 0, 0, 109, 121, 137, 153, 180, 184, 218, 233, 256, 260, 278, 282, 301, 305, 320, 326, 356, 364, 376, 388, 403, 418, 429, 436, 456, 465, 509, 544, 556, 605, 749, 755, 773, 868, 914, 930], "ζ = 1/4*": [40, 45, 91, 106, 115, 139, 148, 172, 182, 215, 225, 253, 254, 283, 300, 303, 307, 319, 340, 350, 363, 376, 386, 397, 408, 415, 436, 458, 469, 491, 552, 569, 621, 733, 751, 787, 864, 918, 929], "ζ = 1/2": [63, 78, 96, 104, 124, 140, 147, 172, 181, 212, 217, 248, 255, 290, 295, 306, 316, 322, 356, 356, 362, 365, 377, 383, 405, 411, 440, 445, 473, 480, 557, 591, 632, 727, 737, 802, 858, 922, 926]}, "(0, 0, ζ)": {"ζ = 0": [0, 0, 0, 109, 124, 137, 160, 177, 184, 218, 232, 260, 262, 267, 282, 289, 305, 310, 326, 347, 364, 377, 388, 403, 415, 418, 429, 454, 465, 493, 556, 598, 605, 755, 773, 798, 815, 914, 934], "ζ = 1/4*": [38, 45, 73, 103, 117, 135, 162, 174, 183, 221, 239, 252, 255, 274, 279, 293, 310, 317, 331, 358, 361, 368, 387, 395, 409, 413, 432, 448, 467, 486, 558, 594, 616, 760, 771, 798, 814, 917, 932], "ζ = 1/2": [74, 76, 79, 102, 110, 136, 154, 173, 182, 228, 243, 246, 250, 274, 278, 312, 318, 319, 333, 350, 359, 375, 377, 391, 399, 413, 433, 437, 471, 486, 557, 591, 624, 764, 768, 801, 811, 922, 927]}}, "density_of_states": {"bin_width_cm-1": 50, "percent_of_modes": [1, 7, 8, 7, 7, 10, 12, 11, 8, 6, 1, 3, 3, 0, 3, 3, 3, 1, 5, 0]}, "mean_frequency_cm-1": 389, "mean_frequency_by_element_cm-1": {"Li": 353, "Zn": 159, "W": 197, "O": 474}, "debye_temperature_of_the_mean_frequency_K": 746, "widest_gap_cm-1": 12, "branch_groups": [{"branches": 30, "range_cm-1": [0, 530], "kinetic_energy_percent": {"O": 52, "Li": 20, "W": 18}}, {"branches": 3, "range_cm-1": [540, 711], "kinetic_energy_percent": {"O": 94}}, {"branches": 6, "range_cm-1": [723, 964], "kinetic_energy_percent": {"O": 93}}], "zero_point_energy_meV_per_atom": 72.3, "vibrational_free_energy_meV_per_atom": {"50 K": 72, "100 K": 71, "200 K": 62, "298 K": 47, "600 K": -35, "1000 K": -199}, "vibrational_entropy_J_per_K_mol_atoms": {"50 K": 1.2, "100 K": 4.4, "200 K": 11.8, "298 K": 18.4, "600 K": 33.0, "1000 K": 45.0}, "isochoric_heat_capacity_J_per_K_mol_atoms": {"50 K": 2.6, "100 K": 7.1, "200 K": 14.4, "298 K": 18.4, "600 K": 22.8, "1000 K": 24.1}, "isochoric_specific_heat_at_298_K_J_per_g_K": 0.416, "mean_on_site_force_constant_N_per_m": {"Li": 54, "Zn": 123, "W": 808, "O": 263}, "rms_displacement_along_one_axis_at_298_K_Å": {"Li": 0.118, "Zn": 0.093, "W": 0.065, "O": 0.084}, "rms_displacement_along_one_axis_at_0_K_Å": {"Li": 0.086, "Zn": 0.045, "W": 0.028, "O": 0.055}, "rms_displacement_by_axis_at_298_K_Å": {"Li": {"a": 0.117, "b": 0.121, "c": 0.116}, "Zn": {"a": 0.084, "b": 0.092, "c": 0.097}, "W": {"a": 0.065, "b": 0.064, "c": 0.065}, "O": {"a": 0.083, "b": 0.084, "c": 0.085}}}, "structure": {"cell": {"a": 4.915, "b": 5.641, "c": 5.871, "alpha": 108.65, "beta": 91.88, "gamma": 115.9}, "sites": [["Li", "2i", 0.4742, 0.9327, 0.2538], ["Zn", "1a", 0, 0, 0], ["W", "2i", 0.2356, 0.4639, 0.6654], ["O", "2i", 0.0144, 0.7498, 0.19], ["O", "2i", 0.0529, 0.7216, 0.6648], ["O", "2i", 0.4541, 0.2764, 0.5449], ["O", "2i", 0.4666, 0.2398, 0.0795]], "relaxed_in": "r²SCAN", "starting_structure": "a calculated one from the Open Quantum Materials Database"}, "ground_state": {"method": "r²SCAN", "program": "dft", "energy_above_hull_meV_per_atom": 0, "magnetic_order": "none"}, "notes_on_the_results": {"notes": ["The zone's boundary is listed only where a wave doubles the cell. The softest mode there has 78% of its kinetic energy on W and 21% on O."]}, "run_times": {"this_property": ["r²SCAN single point, 43 runs (13 atoms, 96 k-points): 14 to 23 s each on 4 vCPUs (Intel Xeon), summing to 14 min.", "r²SCAN single point, 147 runs (26 atoms, 48 k-points): 4 to 50 s each on 16 vCPUs, summing to 30 min.", "r²SCAN DFPT permittivity and Born charges with their ground state (13 atoms, 72 k-points, further k-points of its own for the field's response): 11 s on 16 vCPUs (AMD EPYC).", "phonopy, phonon spectrum and thermal properties from given force constants (13 atoms): 24 s on 4 vCPUs (Intel Xeon).", "phonopy, phonon density of states from given force constants (13 atoms): 11 s on 4 vCPUs (Intel Xeon).", "phonopy, phonon dispersion from given force constants (13 atoms): 1 s on 4 vCPUs (Intel Xeon).", "Together these used 9.0 vCPU-hours."]}}